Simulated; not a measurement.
{"series": "A radical breaks one of a surface atom's bonds (the etchant: H; the surface: Si(100)-(2×1), with one H on each dimer atom; the site: 1; the atom's end groups: H; the atom's bonds to the solid: 3; the atom that the radical attacks: the reacting one; the strain, in %: -2; the kind of bond: one to the solid)", "what_changes": "the bond", "about": "These values are gathered from the members' own records, and the series may have further members that aren't given here. A pair of members is compared in the methods that have both. The methods disagree on it if two put it in opposite orders, each by more than any stated margin, and it's otherwise too close to tell if one is within that margin. Signs are counted likewise. A percentage is null where the mean size is within the margin. Agreement between methods doesn't show that they're right.", "quantities": [{"quantity": "the largest rise on the whole way from the reactants to the products, any desorption included, in eV", "methods_and_checks": ["Plane-wave PAW DFT on slabs in VASP 6.6.1, with no zero-point terms. A learned potential proposed the structures, r²SCAN+rVV10 converged them, and any other method is a single point on those. For five abstractions of H from silanes and germane by H or Br atoms in the gas, whose measured activation energies are 0.03 to 0.22 eV, r²SCAN+rVV10 and HSE06-D3(BJ) gave no barrier, and CCSD(T) on r²SCAN+rVV10's paths was 67% too low, so all missed our mark. The highest step of one atom's removal didn't predict the measured activation energies of eight whole etches of Si and SiO₂, and missed our mark. Three of those, all by halogens or their atoms, had a stage for which no path to a stable product was found, and the other five were off by 0.8 eV on average (about 80%). These checks, and any counts of repeated searches, are from calculations in our DFT code, another code. The quickest 26 of 28 steps that were searched afresh in both codes had the same sort of outcome, though in one a search found only a part of the path. Their r²SCAN+rVV10 barriers and other energies differed by a mean 0.018 eV (under 2%), and by at most 0.05 eV but for two reaction energies (0.13 and 0.28 eV), whose searches probably found different products. The other 2 weren't compared. RPBE has no dispersion term, so can put a state that dispersion binds, as it does a large adsorbed molecule, far too high. The methods' agreement is therefore also counted without it. A value “on a cluster” is a hybrid's on the slab, corrected to the named method on a cluster that is cut from it, and so isn't independent of that hybrid's."], "members": [{"member": "to *Si (a back bond)", "note": "No saddle was found. Its own record lists a doubt. A search for the etchant's first reaction there has a record of its own. Its path was found by leading the etchant in along one line, and a free one may react elsewhere first.", "r²SCAN+rVV10": 0.0}, {"member": "to *SiH (a dimer bond)", "note": "No saddle was found. Its own record lists a doubt. Its path was found by leading the etchant in along one line, and a free one may react elsewhere first.", "r²SCAN+rVV10": 0.0}]}, {"quantity": "the reaction energy, in eV", "methods_and_checks": ["Plane-wave PAW DFT on slabs in VASP 6.6.1, with no zero-point terms. A learned potential proposed the structures, r²SCAN+rVV10 converged them, and any other method is a single point on those. For five abstractions of H from silanes and germane by H or Br atoms in the gas, whose measured activation energies are 0.03 to 0.22 eV, r²SCAN+rVV10 and HSE06-D3(BJ) gave no barrier, and CCSD(T) on r²SCAN+rVV10's paths was 67% too low, so all missed our mark. The highest step of one atom's removal didn't predict the measured activation energies of eight whole etches of Si and SiO₂, and missed our mark. Three of those, all by halogens or their atoms, had a stage for which no path to a stable product was found, and the other five were off by 0.8 eV on average (about 80%). These checks, and any counts of repeated searches, are from calculations in our DFT code, another code. The quickest 26 of 28 steps that were searched afresh in both codes had the same sort of outcome, though in one a search found only a part of the path. Their r²SCAN+rVV10 barriers and other energies differed by a mean 0.018 eV (under 2%), and by at most 0.05 eV but for two reaction energies (0.13 and 0.28 eV), whose searches probably found different products. The other 2 weren't compared. RPBE has no dispersion term, so can put a state that dispersion binds, as it does a large adsorbed molecule, far too high. The methods' agreement is therefore also counted without it. A value “on a cluster” is a hybrid's on the slab, corrected to the named method on a cluster that is cut from it, and so isn't independent of that hybrid's."], "members": [{"member": "to *Si (a back bond)", "note": "Its own record lists a doubt. A search for the etchant's first reaction there has a record of its own.", "r²SCAN+rVV10": -0.97, "HSE06-D3(BJ)": -0.91, "rev-vdW-DF2": -1.07, "RPBE": -0.86, "ωB97M-V on a cluster": -0.93}, {"member": "to *SiH (a dimer bond)", "note": "Its own record lists a doubt.", "r²SCAN+rVV10": -1.27, "HSE06-D3(BJ)": -1.21, "rev-vdW-DF2": -1.31, "RPBE": -1.04, "ωB97M-V on a cluster": -1.26}], "agreement": {"margin": 0.03, "all methods but RPBE and ωB97M-V on a cluster": {"on_each_member's_sign": {"agree": 2, "disagree": 0}, "on_each_pair's_order": {"agree": 1, "disagree": 0}}, "all methods": {"on_each_member's_sign": {"agree": 2, "disagree": 0}, "on_each_pair's_order": {"agree": 1, "disagree": 0}}, "HSE06-D3(BJ) against r²SCAN+rVV10": {"on_each_member's_sign": {"agree": 2, "disagree": 0}, "on_each_pair's_order": {"agree": 1, "disagree": 0}, "mean_difference": 0.06, "mean_absolute_difference_as_percent_of_the_mean_size": 5.4, "mean_absolute_difference_in_changes_between_members_as_percent_of_their_mean_size": 0.0}, "rev-vdW-DF2 against r²SCAN+rVV10": {"on_each_member's_sign": {"agree": 2, "disagree": 0}, "on_each_pair's_order": {"agree": 1, "disagree": 0}, "mean_difference": -0.07, "mean_absolute_difference_as_percent_of_the_mean_size": 6.3, "mean_absolute_difference_in_changes_between_members_as_percent_of_their_mean_size": 20.0}, "RPBE against r²SCAN+rVV10": {"on_each_member's_sign": {"agree": 2, "disagree": 0}, "on_each_pair's_order": {"agree": 1, "disagree": 0}, "mean_difference": 0.17, "mean_absolute_difference_as_percent_of_the_mean_size": 15.2, "mean_absolute_difference_in_changes_between_members_as_percent_of_their_mean_size": 40.0}, "ωB97M-V on a cluster against r²SCAN+rVV10": {"on_each_member's_sign": {"agree": 2, "disagree": 0}, "on_each_pair's_order": {"agree": 1, "disagree": 0}, "mean_difference": 0.025, "mean_absolute_difference_as_percent_of_the_mean_size": 2.2, "mean_absolute_difference_in_changes_between_members_as_percent_of_their_mean_size": 10.0}}}]}